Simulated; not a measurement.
{"formula": "CsPbF3", "space_group": "R3c", "property": "electronic permittivity and Born charges", "method": {"name": "HSE06 perturbation theory, with the ions held, on the structure from r²SCAN", "program": "dft", "known_error": "In our tests of HSE06 on 19 crystals without moments, the electronic permittivity was typically 2% from the measured one, and at worst 35% too low."}, "notes": ["Those differ slightly, which adds to the error of any difference between the runs, and can by itself fail a check.", "The indices and the reflectance, at normal incidence, hold well below the gap and above the vibrations, and the polarisability is by Clausius and Mossotti's relation. A single permittivity is a mean over directions, and the single index and the reflectance follow from the mean electronic permittivity. The principal indices are listed lowest first, and the birefringence is their spread.", "Tensors have x along a and y in the plane of a and b, and a Born tensor is that of the atom at its site's listed position, with a row for each direction of the field.", "The structure's stability wasn't tested in HSE06.", "The values leave out spin–orbit coupling.", "The remaining notes are on the crystal's structure and ground state.", "Without spin–orbit coupling, the gap in r²SCAN of a halide of Tl or Pb is typically about 10% too narrow.", "With spin–orbit coupling a gap in r²SCAN is usually too narrow, so it needn't be nearer the real one than the gap without."], "caution": "Some of these results are doubtful; see the notes after them.", "values": {"electronic_permittivity": 2.68, "refractive_index": 1.64, "principal_refractive_indices": [1.634, 1.634, 1.64], "birefringence": 0.005, "reflectance_below_the_gap": 0.058, "electronic_polarisability_Å3_per_formula_unit": 9.45, "electronic_permittivity_tensor": [[2.67, 0, 0], [0, 2.67, 0], [0, 0, 2.69]], "born_charges_e": [{"site": "Cs", "mean": 1.32, "tensor": [[1.32, 0.01, 0], [-0.01, 1.32, 0], [0, 0, 1.32]]}, {"site": "Pb", "mean": 3.15, "tensor": [[3.17, 0.14, 0], [-0.14, 3.17, 0], [0, 0, 3.09]]}, {"site": "F", "mean": -1.49, "tensor": [[-1.77, -0.61, 0.78], [-0.59, -1.23, 0.5], [0.75, 0.49, -1.47]]}]}, "measured": ["Measured on CsPbF3 (Pm-3m): refractive index 1.599 (powder, at 589 nm, grain immersion)."], "structure": {"cell": {"a": 6.911, "c": 16.019}, "sites": [["Cs", "6a", 0, 0, 0], ["Pb", "6a", 0, 0, 0.2495], ["F", "18b", 0.04, 0.4622, 0.008]], "relaxed_in": "r²SCAN", "starting_structure": "a measured one from the Crystallography Open Database"}, "ground_state": {"method": "r²SCAN", "program": "dft", "energy_above_hull_meV_per_atom": 0, "magnetic_order": "none"}, "notes_on_the_results": {"notes": ["The field's k-mesh was a little too coarse. So HSE06's response is corrected by two thirds of the change that r²SCAN shows from that mesh to a converged one, since HSE06's electronic permittivity changed by about that share in our tests. Uncorrected, the mean electronic permittivity is 2.66."]}, "run_times": {"this_property": ["HSE06 single point (10 atoms, 16 k-points): 10 s on 16 vCPUs (AMD EPYC).", "HSE06 DFPT permittivity and Born charges with their ground state (10 atoms, 16 k-points): 2.3 min on 16 vCPUs (AMD EPYC).", "r²SCAN DFPT permittivity and Born charges with their ground state (10 atoms, 16 k-points): 42 s on 4 vCPUs (AMD EPYC).", "r²SCAN DFPT permittivity and Born charges with their ground state (10 atoms, 50 k-points, further k-points of its own for the field's response): 10 s on 16 vCPUs (AMD EPYC).", "Together these used 45 vCPU-minutes."]}}